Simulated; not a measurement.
{"title": "On fluorinated monoclinic HfO₂(-111), with 18.3 F per nm², one Hf atom takes 4 OH in exchange for the surface's halide", "sort": "ligand exchange", "process": "A model of a step in thermal atomic layer etching. Materials and reagents are varied systematically, so this pair needn't be a known or workable etch.", "surface": "fluorinated monoclinic HfO₂(-111), with 18.3 F per nm². The reacting atom is one of the top Hf atoms, chosen for its bonds to F. As prepared it has 5 F and 3 O as neighbours, of which 1 F is terminal. But the starting surface here is a rebuilt form that a search found, 1.19 eV below the prepared one in r²SCAN+rVV10, in which the Hf atom has already come out onto the surface, 6.3 Å from its site, and has 6 F as neighbours. An O and an F have also traded sites 8 Å from that atom, which gives 0.2 eV of that gain.", "notation": "Each energy is that of its equation's right side less the left, so it's negative where energy is released. What isn't in square brackets is a gas.", "series": [{"series": "On fluorides and fluorinated surfaces, a metal atom takes 4 OH in exchange for the surface's halide", "what_changes": "the surface", "here": "fluorinated monoclinic HfO₂(-111), with 18.3 F per nm²"}, {"series": "On fluorinated monoclinic HfO₂(-111), with 18.3 F per nm², one Hf atom takes 4 of an anionic ligand in exchange for the surface's halide", "what_changes": "the ligand", "here": "OH"}, {"series": "On fluorinated monoclinic HfO₂(-111), with 18.3 F per nm², one Hf atom takes one OH after another", "what_changes": "their number", "here": 4}, {"series": "On fluorides and fluorinated surfaces, a metal atom takes as many OH as its valence", "what_changes": "the surface", "here": "fluorinated monoclinic HfO₂(-111), with 18.3 F per nm²"}], "method": {"slab": "The slab was cut from the bulk crystal, with 3 trilayers, of which the lowest is held. Some of the top layer's O were each exchanged for two F, at places that were sought with the learned potential PET-MAD and ranked in r²SCAN+rVV10. That layer is an oxyfluoride, with about a quarter of the F below the surface. Its back has the same ending, which is held too. For this record DFT relaxed all but the 48 held atoms of the slab's 132 (Hf₃₆O₄₈F₄₈), in a periodic cell of 11.87 by 12.09 Å at 114° (1.31 nm²) that is 30 Å high.", "dft": "Plane-wave PAW DFT in our DFT code, with a cutoff of 570 eV (around which the plane waves fade out), the Γ point alone, Gaussian smearing of 0.02 eV and a dipole correction. Each gas is one molecule in a box, at the same cutoff. Structures were converged on r²SCAN+rVV10's own forces, to 0.03 eV/Å unless a doubt says otherwise, by our optimiser, in which a learned potential only chooses the next point. Each energy is then a single point with a search for lower electronic states, magnetic ones included. The values in HSE06-D3(BJ), rev-vdW-DF2, RPBE and ωB97M-V are such single points on r²SCAN+rVV10's structures, and not those methods' own minima or saddles. RPBE has no dispersion term, so can put a state that dispersion binds, as it does a large adsorbed molecule, far too high.", "search": "Each changed surface was searched with the potential PET-MAD-S 1.6, learned from r²SCAN without spin, with D3(BJ) added, in 432 to 816 relaxations from random starts, short hot dynamics, ligands placed anew and hops of anions. Only forms in which every ligand is whole and bonded to the reacting atom, and no other metal atom has moved by over 1.6 Å, were counted. Those counts include a deeper search, from new starts and with more moves of anions, for the starting surface, the surface with 3 OH on its Hf atom and 3 F fewer, the surface with 4 OH on its Hf atom and 4 F fewer and the surface without its Hf atom and 4 F. The prepared surface stays the start unless DFT puts another form over 0.1 eV lower. A further search began from a form of the state before that DFT had relaxed. More starts were then made from these states' forms and their relatives' (with other ligands, or more or fewer, on this slab or a like one), and most were first relaxed and ranked with a second learned potential. Such a start led DFT to the given form of [the starting surface], [the surface with 3 OH on its Hf atom and 3 F fewer] and [the surface without its Hf atom and 4 F]. This record's counts and times leave out that ranking, and the starts that weren't kept. Molecules' shapes and spins were searched with the learned potential OrbMol-v2. DFT relaxed the lowest one or few of each, and its own lowest is given. A lower form may exist."}, "known_errors": ["This sort missed our check against the temperatures at which chlorosilanes and TiCl₄ begin to etch fluoride powders, which tests only an order. Over 17 cases, the energy of an atom's whole removal from one flat face in r²SCAN+rVV10 put 28 of 38 like pairs (74%) in the measured order, where the mark was 75% and chance gives 50%. Those cases rest on seven slabs, and no other ligand or sort of surface was tested.", "A search with twice the effort and another seed led DFT to a form of one of the changed surfaces over 0.1 eV lower in 11 of 46 repeated cases (by up to 1.33 eV). Those repeats were made without any deeper search. On halides, slabs with 1.5 to 2.1 times the atoms changed 12 cases' energies by 0.076 eV on average (2.1% of their mean size), and by at most 0.22. VASP, on the same structures and where it found the same total moments, changed 26 cases' energies by 0.035 eV on average (1.3% of their mean size), and by at most 0.18. A finer k-mesh changed 24 cases' energies by 0.007 eV on average (0.2% of their mean size), and by at most 0.08.", "With two or more ligands on the atom, one search alone can miss a far lower form. ", "Molecules and crystals passed our check of the changes between like cases, against measured or tabulated enthalpies, which include the vibrations that these energies lack. r²SCAN+rVV10's mean errors, with their shares of the enthalpies' mean size, were 0.17 eV (5%) for 19 sublimations of halides, 0.10 eV (9%) for 13 gaseous dimers and adducts, 0.31 eV (33%) for 9 gas reactions that each exchange two to four F for Cl (half of it from InF₃ alone) and 0.33 eV (35%) for 4 reactions that form gaseous acetylacetonates. In the first two groups its values mostly lie above the enthalpies. On r²SCAN+rVV10's structures the four shares were 4, 8, 50 and 52% in HSE06-D3(BJ); 11, 10, 39 and 46% in rev-vdW-DF2; 43, 42, 41 and 53% in RPBE; 4, 5, 35 and 24% in ωB97M-V.", "Energies are electronic ones, extrapolated to no smearing, with no zero-point, thermal or entropy terms and no spin–orbit coupling. They hold for this slab and coverage, and the slab's size wasn't varied for this case.", "These are differences between minima. No barrier was calculated, nor any decomposition of the ligands, and each gas is the one written molecule, though some would condense or form larger ones."], "doubts": ["Some of these results are doubtful; see the notes after them."], "values": [{"quantity": "energy to take up the last ligand from its acid", "definition": "[the surface with 3 OH on its Hf atom and 3 F fewer] + H₂O → [the surface with 4 OH on its Hf atom and 4 F fewer] + HF", "eV": {"r²SCAN+rVV10": 0.43, "HSE06-D3(BJ)": 0.06, "rev-vdW-DF2": 0.1, "ωB97M-V": 0.39}}, {"quantity": "energy for the atom to leave with its ligands", "definition": "[the surface with 4 OH on its Hf atom and 4 F fewer] → [the surface without its Hf atom and 4 F] + Hf(OH)₄", "eV": {"r²SCAN+rVV10": 4.17, "HSE06-D3(BJ)": 4.0, "rev-vdW-DF2": 3.31, "RPBE": 0.75, "ωB97M-V": 4.22}, "agreement": "The 4 methods with dispersion agree on the sign, and span 0.91 eV, or 22% of r²SCAN+rVV10's value. RPBE, without dispersion, has the same sign as r²SCAN+rVV10."}, {"quantity": "energy for the atom to leave as its plain halide", "definition": "[the starting surface] → [the surface without its Hf atom and 4 F] + HfF₄", "eV": {"r²SCAN+rVV10": 2.78, "HSE06-D3(BJ)": 2.59, "rev-vdW-DF2": 2.19, "RPBE": 1.03, "ωB97M-V": 2.87}, "agreement": "The 4 methods with dispersion agree on the sign, and span 0.68 eV, or 24% of r²SCAN+rVV10's value. RPBE, without dispersion, has the same sign as r²SCAN+rVV10."}, {"quantity": "energy of the whole removal from this site", "definition": "[the starting surface] + 4 H₂O → [the surface without its Hf atom and 4 F] + Hf(OH)₄ + 4 HF", "eV": {"r²SCAN+rVV10": 5.04, "HSE06-D3(BJ)": 4.71, "rev-vdW-DF2": 4.38, "RPBE": 3.41, "ωB97M-V": 4.98}, "agreement": "The 4 methods with dispersion agree on the sign, and span 0.66 eV, or 13% of r²SCAN+rVV10's value. RPBE, without dispersion, has the same sign as r²SCAN+rVV10."}], "notes": ["With 3 OH, 1 of the surface's own O has changed site. That state's energy includes this, on which the methods can differ much.", "With 3 OH, the Hf atom has sunk back towards the slab, which undoes part of the rebuilding.", "In the search for the surface with 4 OH on its Hf atom and 4 F fewer, the learned potential met a form 0.62 eV below its own lowest, in which a ligand broke up or bonded to another atom than a metal's, and which DFT didn't calculate. That form was passed over, so the state may be metastable.", "With 4 OH, 1 OH lies under the surface, and no way there was calculated. So that state's energy isn't that of binding on top.", "With 4 OH, 1 of the surface's own O has changed site. That state's energy includes this, on which the methods can differ much.", "With 4 OH, the Hf atom has sunk back towards the slab, which undoes part of the rebuilding."], "states": {"about": "All of these are r²SCAN+rVV10's, unless a key names another method. An atom's number is its place in the cell, and a bonded neighbour is any atom within about 1.3 times the sum of the covalent radii. A slab's gap and edges are those of the whole thin slab at its k-points, surface states and underside included, so they aren't the material's own. Where a molecule has no bound empty level, its LUMO is a state of its box. The dipole is the whole cell's, and is positive where its positive end is on top. Numbers differ from state to state. Positions are those of the reacting atom, its ligands and their bonded neighbours, or of the atoms around a vacancy, with the vacuum along +z.", "each": [{"state": "the starting surface", "formula": "Hf₃₆O₄₈F₄₈", "other_starts_relaxed_by_dft_lie_higher_by_eV": [0.22, 0.35, 0.62, 0.67, 0.68, 0.76, 0.77, 0.9, 1.19], "bonded_neighbours_Å": {"Hf112": "F127 1.88, F131 1.89, F95 1.89, F125 2.19, F130 2.20, F128 2.22"}, "bonds_that_tie_it_to_the_surface_Å": {"Hf112": [2.19, 2.2, 2.22]}, "bader_charges_e": {"Hf112": 2.85}, "gap_eV": {"r²SCAN+rVV10": 5.09, "HSE06-D3(BJ)": 6.27}, "band_edges_from_the_vacuum_eV": {"r²SCAN+rVV10": {"highest_filled": -9.91, "lowest_empty": -4.83}, "HSE06-D3(BJ)": {"highest_filled": -10.78, "lowest_empty": -4.51}}, "dipole_e_Å": -0.24, "positions_Å": "F95 0.26 -3.77 18.75; Hf112 -0.50 -2.18 18.07; F125 -1.22 -0.74 16.59; F127 -1.98 -1.86 19.19; F128 0.85 -2.43 16.33; F130 -1.84 -3.41 16.84; F131 0.70 -0.86 18.68"}, {"state": "the surface with 3 OH on its Hf atom and 3 F fewer", "formula": "Hf₃₆H₃O₅₁F₄₅", "other_starts_relaxed_by_dft_lie_higher_by_eV": [0.23, 0.4, 0.4, 0.5, 0.5, 0.84, 0.84, 1.14, 1.19], "bonded_neighbours_Å": {"Hf111": "F128 1.92, F101 2.17, F117 2.42, O108 2.02, O130 2.15, O89 2.19, O134 2.23, O132 2.32"}, "bonds_that_tie_it_to_the_surface_Å": {"Hf111": [2.02, 2.17, 2.19, 2.42]}, "ligands'_bonds_to_metal_atoms_Å": ["OH: O130–Hf98 2.08, O130–Hf111 2.15", "OH: O132–Hf97 2.27, O132–Hf104 2.08, O132–Hf111 2.32", "OH: O134–Hf97 2.58, O134–Hf106 2.14, O134–Hf111 2.23"], "rise_from_its_starting_place_Å": -2.79, "bader_charges_e": {"Hf111": 2.8, "O130": -1.28, "O132": -1.31, "O134": -1.28, "sum over the ligands": -1.95}, "gap_eV": {"r²SCAN+rVV10": 5.03, "HSE06-D3(BJ)": 6.23}, "dipole_e_Å": 0.22}, {"state": "the surface with 4 OH on its Hf atom and 4 F fewer", "formula": "Hf₃₆H₄O₅₂F₄₄", "other_starts_relaxed_by_dft_lie_higher_by_eV": [0.08, 0.08, 0.25, 0.83, 0.84, 0.84], "bonded_neighbours_Å": {"Hf111": "F123 1.88, F115 1.91, O133 2.12, O135 2.15, O129 2.18, O131 2.25"}, "bonds_that_tie_it_to_the_surface_Å": {"Hf111": "none"}, "ligands'_bonds_to_metal_atoms_Å": ["OH: O129–Hf99 2.13, O129–Hf111 2.18", "OH: O131–Hf104 2.28, O131–Hf107 2.22, O131–Hf111 2.25", "OH: O133–Hf107 2.10, O133–Hf111 2.12", "OH: O135–Hf104 2.16, O135–Hf111 2.15"], "rise_from_its_starting_place_Å": -1.22, "bader_charges_e": {"Hf111": 2.81, "O129": -1.29, "O131": -1.34, "O133": -1.29, "O135": -1.29, "sum over the ligands": -2.67}, "gap_eV": {"r²SCAN+rVV10": 5.09, "HSE06-D3(BJ)": 6.28}, "band_edges_from_the_vacuum_eV": {"r²SCAN+rVV10": {"highest_filled": -9.26, "lowest_empty": -4.17}, "HSE06-D3(BJ)": {"highest_filled": -10.15, "lowest_empty": -3.87}}, "dipole_e_Å": 0.24, "positions_Å": "Hf99 1.48 1.66 14.27; Hf104 -1.31 6.93 14.66; Hf107 2.07 5.73 14.50; Hf111 -0.11 4.36 16.86; F115 -1.82 3.52 16.98; F123 0.35 4.46 18.68; O129 0.53 2.47 15.99; H130 0.09 1.74 16.46; O131 -0.03 5.05 14.71; H132 -0.29 4.32 14.10; O133 1.90 4.86 16.40; H134 2.59 4.99 17.06; O135 -0.56 6.45 16.62; H136 -0.55 7.07 17.36"}, {"state": "H₂O", "formula": "H₂O", "bonded_neighbours_Å": {"H1": "O2 0.96"}, "bader_charges_e": {"H1": 0.57, "O2": -1.14}}, {"state": "HF", "formula": "HF", "bonded_neighbours_Å": {"H1": "F2 0.92"}, "bader_charges_e": {"H1": 0.72, "F2": -0.72}}, {"state": "the surface without its Hf atom and 4 F", "formula": "Hf₃₅O₄₈F₄₄", "other_starts_relaxed_by_dft_lie_higher_by_eV": [0.29, 0.32, 0.35, 0.35, 0.69, 0.93, 1.0, 1.0, 1.02, 1.18], "bonded_neighbours_Å": {"F124": "Hf105 1.89", "F126": "Hf111 1.89", "F121": "Hf103 1.89", "Hf105": "F124 1.89, F100 2.22, O93 2.11, O110 2.14, O88 2.18, O86 2.21, O80 2.23", "F123": "Hf106 1.90", "Hf112": "F127 1.87, F116 2.10, F99 2.22, F113 2.43, O85 2.05, O110 2.12, O88 2.14", "Hf106": "F123 1.90, F119 2.18, O89 2.10, O108 2.12, O85 2.14, O91 2.23, O79 2.27"}, "gap_eV": {"r²SCAN+rVV10": 5.04, "HSE06-D3(BJ)": 6.23}, "dipole_e_Å": -0.01, "positions_Å": "Hf105 -3.50 9.35 14.50; Hf106 2.61 13.06 14.53; Hf112 -0.61 10.79 15.18; F121 -6.46 10.78 16.63; F123 2.82 12.85 16.41; F124 -3.72 9.42 16.38; F126 -7.11 7.24 16.94"}, {"state": "Hf(OH)₄", "formula": "HfH₄O₄", "bonded_neighbours_Å": {"Hf1": "O4 1.93, O8 1.93, O6 1.93, O2 1.93"}, "bader_charges_e": {"Hf1": 2.69, "O2": -1.28, "O4": -1.28, "O6": -1.28, "O8": -1.28}, "homo_lumo_gap_eV": {"r²SCAN+rVV10": 6.77, "HSE06-D3(BJ)": 7.45}, "positions_Å": "Hf1 7.78 8.63 7.81; O2 6.85 7.10 7.09; H3 6.41 6.28 7.28; O4 7.29 10.20 6.80; H5 6.62 10.67 6.31; O6 7.31 8.85 9.66; H7 7.63 9.00 10.54; O8 9.69 8.36 7.67; H9 10.49 8.57 7.19"}, {"state": "HfF₄", "formula": "HfF₄", "bonded_neighbours_Å": {"Hf1": "F5 1.89, F2 1.89, F4 1.89, F3 1.89"}, "bader_charges_e": {"Hf1": 2.78, "F5": -0.69}}]}, "notes_on_the_results": {"doubts": ["In the surface with 3 OH on its Hf atom and 3 F fewer, 3 atoms that lay over 6 Å from the site have moved by over 0.9 Å, so its energy includes a wider rearrangement, and may depend on the cell.", "In the surface with 4 OH on its Hf atom and 4 F fewer no anion ties that atom to the surface, and HfH₄O₄F₂ is held as an anion, with a Bader charge of -1.3. So that state is an ion pair, and not an adsorbed neutral molecule.", "In the surface with 4 OH on its Hf atom and 4 F fewer, 6 atoms that lay over 6 Å from the site have moved by over 0.9 Å, so its energy includes a wider rearrangement, and may depend on the cell."]}, "run_times": ["r²SCAN+rVV10 relaxation in our DFT code, with the learned potential PET-MAD choosing the steps, 63 runs (127 to 136 atoms): 49 to 417 s each on 16 vCPUs (AMD EPYC, AMD EPYC 9755, Intel Xeon, Intel Xeon 6975P-C).", "r²SCAN+rVV10 single point in our DFT code, with a search for lower electronic states, 63 runs (127 to 136 atoms): 107 to 509 s each on 16 vCPUs (AMD EPYC, AMD EPYC 9755, Intel Xeon, Intel Xeon 6975P-C, Intel Xeon Platinum 8488C).", "search for low forms with the learned potential PET-MAD and D3(BJ), 18 runs (127 to 136 atoms): 921 to 7,821 s each on 16 vCPUs (AMD EPYC, Intel Xeon).", "search for low forms with the learned potential PET-MAD and D3(BJ), 2 runs (132 atoms): 2,645 to 3,143 s each on 32 vCPUs (AMD EPYC).", "rev-vdW-DF2 single point in our DFT code, with a search for lower electronic states, 5 runs (127 to 136 atoms): 71 to 194 s each on 16 vCPUs (AMD EPYC, AMD EPYC 9755, Intel Xeon).", "RPBE single point in our DFT code, with a search for lower electronic states, 5 runs (127 to 136 atoms): 51 to 160 s each on 16 vCPUs (AMD EPYC, AMD EPYC 9755, Intel Xeon).", "HSE06-D3(BJ) single point in our DFT code, with a search for lower electronic states, 5 runs (127 to 136 atoms): 23 to 25 s each on one H100.", "ωB97M-V single point in our DFT code, with a search for lower electronic states, 5 runs (127 to 136 atoms): 56 to 77 s each on one H100.", "search for a molecule's low forms with the learned potential OrbMol-v2, 4 runs (2 to 9 atoms): 8 to 43 s each on 8 vCPUs (AMD EPYC, Intel Xeon).", "r²SCAN+rVV10 relaxation of a molecule in our DFT code, with the learned potential OrbMol-v2 choosing the steps, 4 runs (2 to 9 atoms): 12 to 36 s each on 16 vCPUs (AMD EPYC).", "r²SCAN+rVV10 single point of a molecule in our DFT code, with a search for lower electronic states, 4 runs (2 to 9 atoms): 32 to 92 s each on 8 vCPUs (AMD EPYC, AMD EPYC 9755).", "rev-vdW-DF2 single point of a molecule in our DFT code, with a search for lower electronic states, 4 runs (2 to 9 atoms): 18 to 50 s each on 8 vCPUs (AMD EPYC).", "RPBE single point of a molecule in our DFT code, with a search for lower electronic states, 4 runs (2 to 9 atoms): 9 to 32 s each on 8 vCPUs (AMD EPYC).", "HSE06-D3(BJ) single point of a molecule in our DFT code, with a search for lower electronic states, 2 runs (2 to 3 atoms): 19 to 20 s each on 8 vCPUs (AMD EPYC).", "ωB97M-V single point of a molecule in our DFT code, with a search for lower electronic states, 2 runs (2 to 3 atoms): 66 s each on 8 vCPUs (AMD EPYC).", "HSE06-D3(BJ) single point of a molecule in our DFT code, with a search for lower electronic states (9 atoms): 29 s on 16 vCPUs (AMD EPYC).", "ωB97M-V single point of a molecule in our DFT code, with a search for lower electronic states (9 atoms): 226 s on 16 vCPUs (Intel Xeon).", "HSE06-D3(BJ) single point of a molecule in our DFT code, with a search for lower electronic states (5 atoms): 11 s on one H200.", "ωB97M-V single point of a molecule in our DFT code, with a search for lower electronic states (5 atoms): 17 s on one H100."]}